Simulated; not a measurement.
{"title": "First ligand exchange, on hydroxylated α-Al₂O₃(0001), with 15.3 bridging OH per nm²: Al(NMe₂)₃ monomer binds at O–H and loses NMe₂ as HNMe₂", "sort": "first ligand exchange", "process": "Steps of this sort occur in a precursor's half-cycle of atomic layer deposition. These molecules and this surface are one of many combinations that were calculated for comparison, and need not be a working process.", "equation": "O–H* + Al(NMe₂)₃ → O–Al(NMe₂)₂* + HNMe₂", "notation": "A star marks what is bound to the surface. NMe₂ is dimethylamido. Al(NMe₂)₃ arrives as a monomer. Such compounds can form dimers or chains, and the energies leave out what it takes to part those.", "surface": "hydroxylated α-Al₂O₃(0001), with 15.3 bridging OH per nm²", "molecules": ["Al(NMe₂)₃, tris(dimethylamido)aluminium", "HNMe₂, dimethylamine"], "series": [{"series": "on several surfaces: Al(NMe₂)₃ monomer binds at X–H and loses NMe₂ as HNMe₂", "what_changes": "the surface", "here": "hydroxylated α-Al₂O₃(0001), with 15.3 bridging OH per nm²"}, {"series": "on hydroxylated α-Al₂O₃(0001), with 15.3 bridging OH per nm²: M(NMe₂)₃ binds at O–H and loses NMe₂ as HNMe₂", "what_changes": "the central atom M", "here": "Al (monomer)"}, {"series": "on hydroxylated α-Al₂O₃(0001), with 15.3 bridging OH per nm²: AlL₃ binds at O–H and loses L as HL", "what_changes": "the ligand L", "here": "NMe₂ (monomer)"}, {"series": "on hydroxylated α-Al₂O₃(0001), with 15.3 bridging OH per nm²: a precursor of Al binds at O–H and loses NMe₂ as HNMe₂", "what_changes": "the rest of the precursor", "here": "Al(NMe₂)₃ monomer"}, {"series": "on hydroxylated α-Al₂O₃(0001), with 15.3 bridging OH per nm²: Al(NMe₂)₃ monomer loses one NMe₂ after another, the first as it arrives from the gas", "what_changes": "the number of ligands already lost", "here": 0}], "method": {"slab": "The slab was cut from the bulk crystal, with 4 Al–O₃–Al layers, of which the lowest is held. Each outer Al was replaced by three H. Its back is bare and relaxed. The cell has r²SCAN+rVV10's own lattice constants. For this record DFT relaxed all but the 35 held atoms of the slab's 154 (Al₄₉H₂₁O₈₄), in a periodic cell of 12.58 by 12.58 Å at 120° (1.37 nm²) that is 25 Å high. Any DFT that went into making the slab beforehand, as for its lattice constants, was done in our DFT code, another plane-wave PAW code.", "dft": "Plane-wave PAW DFT in VASP 6.6.1, with a cutoff of 500 eV, the Γ point alone, Gaussian smearing of 0.01 eV and a dipole correction. Each gas is one molecule in a box, at the same cutoff. The PAW datasets are VASP's Al, C_GW_new, H_GW, N_GW_new and O_GW_new, whose projectors are applied in real space on slabs. Structures were converged on r²SCAN+rVV10's own forces, to 0.03 eV/Å unless a doubt says otherwise, by our optimiser, in which a learned potential only chooses the next point. Each energy is then a single point from a fresh start, with its total moment held at a whole number. Where a closed shell on a slab had orbitals that polarise easily, or a narrow gap, a start with opposed moments was tried too, and a triplet if that won, if the gap was narrow or, in r²SCAN+rVV10, if one atom had filled and empty levels close together. A molecule with a small gap was tried at other total moments. Other methods began from r²SCAN+rVV10's moments, and on a slab kept an open shell's total. The lowest state is given, and that search can miss a lower one. The values in HSE06-D3(BJ), rev-vdW-DF2 and RPBE are such single points on r²SCAN+rVV10's structures, and not those methods' own minima or saddles. RPBE has no dispersion term, so can put a state that dispersion binds, as it does a large adsorbed molecule, far too high. Short launches in RPBE start each run, seed its spins, and print the charges of r²SCAN+rVV10's orbitals, which they then hold still. Their energies and forces, of which VASP can warn, aren't used.", "search": "Paths were searched with the potential PET-MAD (PET-MAD-S 1.6, learned from r²SCAN without spin), with D3(BJ) added. From 28 choices of reacting atoms it relaxed 362 poses with the bonds half made, tried to climb from 49 of them to saddles, and drove the bonds from 30 other starts, and found 36 paths, repeats included. The choices were of these sorts: at an OH bonded to two Al, with that group's own hydrogen; at an OH bonded to two Al, with the proton of a neighbour, an OH bonded to two Al; at an OH bonded to two Al, with that group's own hydrogen, from a start that also touches an OH bonded to two Al. A second learned potential made 173 further searches for saddles and relaxed 200 poses of the adsorbed gas. 8 of the lowest paths were then tried in DFT. A path, or another reaction altogether, may exist."}, "known_errors": ["This sort of step missed our check against measurements. Against 4 measured apparent activation energies, of silanes with silica's OH and of water with Al–CH₃, with zero-point terms added, r²SCAN+rVV10 was off by 0.27 eV on average (31% of their mean size), and too low in 2. On the same structures the error was 0.26 eV (30%) in HSE06-D3(BJ), 0.28 eV (33%) in rev-vdW-DF2, 0.48 eV (56%) in RPBE. Of 5 differences over 0.3 eV between those cases, r²SCAN+rVV10 had the right sign in 3, and was off by 0.45 eV (55%) on average. One reference was measured in supercritical CO₂, and one is our slope through two measured rates. No barrier of a metal precursor, or on a nitride, was checked. As a rough test of energies, one molecule's ligand exchanges in r²SCAN+rVV10 released this share of a whole cycle's measured heat, which includes the film's condensation: 72% for Al₂O₃. These checks, and any counts of repeated searches, are from calculations in our DFT code, another code. On our DFT code's structures for 81 cases, VASP's barriers and energies differed from that code's by a mean 0.016 eV in r²SCAN+rVV10 (1.4% of their mean size), by 0.009 eV or less in HSE06-D3(BJ) and RPBE (under 1%), and by 0.031 eV in rev-vdW-DF2 (3%). In the 38 quickest of 64 cases that were repeated whole, r²SCAN+rVV10's values differed by a median 0.013 eV (1%). But three of those searches ended with another path or site, and had values up to fourfold, or 1.5 eV, apart.", "In 97 random steps of this kind, searched with one potential, a second search with twice the tries found a path more than 0.1 eV lower, or one with no barrier, in 16, where barriers averaged 0.9 eV. Three slower ones hadn't ended, and neither search can find a mechanism that wasn't among its routes.", "In our DFT code, a finer k-mesh moved barriers and reaction energies by under 0.01 eV on average (under 1%), and by 0.17 eV at most.", "Energies are electronic ones, extrapolated to no smearing, with no zero-point, thermal or entropy terms and no spin–orbit coupling. They hold for this slab and coverage, and the slab's size wasn't varied for this case."], "reacting_bonds": {"where_the_product's_search_began": "at an OH bonded to two Al, with that group's own hydrogen, from a start that also touches an OH bonded to two Al", "bonds_to_form": ["H141–N166", "Al155–O121"], "bonds_to_break": ["O121–H141"], "pairs_that_the_search_drew_together": ["Al155–O114"], "bonds_free_to_break_or_stay": ["Al155–N166"]}, "outcome": "No path for this step was found, so the barrier is unknown. One search ended thus: “The search hadn't ended after 528 DFT calculations.” The product is the lowest that a separate search with the potential found, relaxed by DFT.", "values": [{"quantity": "barrier", "definition": "No path was found.", "eV": null}, {"quantity": "adsorption energy", "definition": "The energy of the adsorbed complex less that of the reactants apart. It's negative where the gas binds, before it reacts. Only places near the reacting sites were searched.", "eV": {"r²SCAN+rVV10": -1.96, "HSE06-D3(BJ)": -2.03, "rev-vdW-DF2": -1.77, "RPBE": 0.31}, "agreement": "The slab's 3 methods with dispersion agree on the sign, and span 0.26 eV, or 13% of r²SCAN+rVV10's value. RPBE, without dispersion, has the opposite sign to r²SCAN+rVV10."}, {"quantity": "reaction energy", "definition": "The energy of the products apart less that of the reactants apart. It's negative where the step releases energy.", "eV": {"r²SCAN+rVV10": -2.09, "HSE06-D3(BJ)": -2.26, "rev-vdW-DF2": -1.99, "RPBE": -0.99}, "agreement": "The slab's 3 methods with dispersion agree on the sign, and span 0.27 eV, or 13% of r²SCAN+rVV10's value. RPBE, without dispersion, has the same sign as r²SCAN+rVV10."}], "notes": ["HSE06-D3(BJ)'s exact exchange is on VASP's coarser grid (PRECFOCK = Fast). "], "states": {"about": "All of these are r²SCAN+rVV10's, unless a key names another method. An atom's number is its place in the cell, and a bonded neighbour is any atom within about 1.3 times the sum of the covalent radii, which at a saddle can be a mere contact. Energies count from the surface before the step, with any arriving gas far away. Stiff vibrations are the harmonic ones above 1300 cm⁻¹, of the atoms around the reacting bonds alone. A slab's gap and edges are those of the whole thin slab at its k-points, surface states and underside included, so they aren't the material's own. Where a molecule has no bound empty level, its LUMO is a state of its box. The dipole is the whole cell's, and is positive where its positive end is on top. Bader's charges are from VASP's smooth valence density, in basins that critic2 found, and in tests lay up to 0.23 e from those of our DFT code (about 6% of Si's, and 10% of H's). ", "in_order": [{"state": "the surface before the step", "is": "a minimum", "lengths_Å": {"O121–H141": 0.96}, "stiff_vibrations_per_cm": [3807, 3870], "bonded_neighbours_Å": {"O114": "H135 0.96, Al110 1.83, Al100 1.94", "O121": "H141 0.96, Al107 1.82, Al100 1.93", "H141": "O121 0.96"}, "bader_charges_e": {"O114": -1.45, "O121": -1.47, "H141": 0.63}, "gap_eV": {"r²SCAN+rVV10": 4.97, "HSE06-D3(BJ)": 5.65}, "band_edges_from_the_vacuum_eV": {"r²SCAN+rVV10": {"highest_filled": -5.57, "lowest_empty": -0.6}, "HSE06-D3(BJ)": {"highest_filled": -6.32, "lowest_empty": -0.67}}, "dipole_e_Å": 0.85}, {"state": "the arriving gas", "is": "a molecule of AlC₆H₁₈N₃", "lengths_Å": {"Al155–N166": 1.78}, "bonded_neighbours_Å": {"Al155": "N175 1.78, N166 1.78, N157 1.78", "N166": "C167 1.45, C165 1.45, Al155 1.78"}, "bader_charges_e": {"Al155": 2.35, "N166": -1.54}, "homo_lumo_gap_eV": {"r²SCAN+rVV10": 4.42, "HSE06-D3(BJ)": 4.9}}, {"state": "the adsorbed complex", "is": "a minimum off the path, the lowest that was found with the gas whole, which may lie at another site", "energy_eV": -1.96, "lengths_Å": {"Al155–N166": 1.86, "Al155–O114": 1.89, "N175–H142": 1.63}, "bonded_neighbours_Å": {"O114": "H135 0.99, Al155 1.89, Al110 1.89, Al100 2.27", "H142": "O122 1.03", "Al155": "N157 1.84, N166 1.86, N175 1.90, O114 1.89", "N166": "C167 1.45, C165 1.46, Al155 1.86", "N175": "C174 1.46, C176 1.46, Al155 1.90"}, "bader_charges_e": {"O114": -1.54, "H142": 0.65, "Al155": 2.43, "N166": -1.46, "N175": -1.42, "sum over the atoms from the gas": 0.13}, "gap_eV": {"r²SCAN+rVV10": 3.69, "HSE06-D3(BJ)": 4.28}, "dipole_e_Å": 0.45}, {"state": "the surface after the step", "is": "a minimum", "lengths_Å": {"Al155–O121": 1.74, "Al155–O114": 2.81}, "stiff_vibrations_per_cm": [2943], "bonded_neighbours_Å": {"O114": "H135 1.00, Al110 1.78, Al100 1.88", "O121": "Al155 1.74, Al107 1.82, Al100 1.96", "Al155": "O121 1.74, O128 1.85, N157 1.84, N175 1.86"}, "bader_charges_e": {"O114": -1.54, "O121": -1.64, "Al155": 2.44}, "gap_eV": {"r²SCAN+rVV10": 3.7, "HSE06-D3(BJ)": 4.3}, "band_edges_from_the_vacuum_eV": {"r²SCAN+rVV10": {"highest_filled": -4.49, "lowest_empty": -0.8}, "HSE06-D3(BJ)": {"highest_filled": -5.13, "lowest_empty": -0.83}}, "dipole_e_Å": 0.66, "other_bonds_since_the_reactants": "O128–Al155 formed"}, {"state": "the leaving gas", "is": "a molecule of C₂H₇N", "lengths_Å": {"H141–N166": 1.01}, "bonded_neighbours_Å": {"H141": "N166 1.01", "N166": "H141 1.01, C165 1.45, C167 1.45"}, "bader_charges_e": {"H141": 0.4, "N166": -1.14}, "homo_lumo_gap_eV": {"r²SCAN+rVV10": 5.13, "HSE06-D3(BJ)": 5.61}}]}, "structures": {"about": "Positions in Å of the reacting groups and the atoms that hold them, with the vacuum along +z. The slab is periodic in its plane, so two bonded atoms may be printed a cell apart. The minima and saddles are r²SCAN+rVV10's.", "the surface before the step": "Al100 1.80 5.19 11.38; Al107 -0.92 4.69 11.72; Al110 2.67 7.80 11.72; O114 1.55 6.67 12.60; O121 0.62 4.21 12.56; O128 3.17 4.65 12.62; H135 1.95 6.38 13.43; H141 0.79 4.47 13.47", "the surface after the step": "Al100 1.73 5.22 11.31; Al107 -0.88 4.67 11.76; Al110 2.68 7.80 11.71; O114 1.55 6.67 12.49; O121 0.66 4.28 12.65; O128 3.19 4.57 12.81; H135 1.58 6.53 13.48; Al155 1.77 4.31 13.98; C156 2.77 6.41 15.72; N157 1.65 5.84 15.01; C158 0.38 6.21 15.61; H159 2.80 6.10 16.78; H160 3.72 6.09 15.27; H161 2.75 7.51 15.70; H162 -0.45 5.83 15.01; H163 0.27 7.30 15.67; H164 0.28 5.82 16.64; C174 0.99 2.09 15.64; N175 2.10 2.79 15.00; C176 3.23 2.90 15.90; H177 0.17 1.94 14.93; H178 0.60 2.63 16.52; H179 1.31 1.10 16.00; H180 4.06 3.43 15.42; H181 3.60 1.90 16.19; H182 2.99 3.44 16.84"}, "run_times": ["search for the step's paths with the learned potential PET-MAD and D3(BJ), 2 runs (182 atoms): 7,511 to 10,030 s each on 16 vCPUs (AMD EPYC).", "first guesses at the step's saddles with the learned potential PET-MAD and D3(BJ), 2 runs (182 atoms): 581 to 874 s each on 16 vCPUs (AMD EPYC, Intel Xeon).", "searches for saddles and their ends with a learned potential, and not DFT, 6 runs (182 atoms): 24 to 306 s each on one shared H100.", "turning groups about their bonds, with no energies, 2 runs: 5 s each on 4 vCPUs (AMD EPYC, Intel Xeon).", "relaxations with a learned potential, and not DFT, 3 runs (172 to 182 atoms): 41 to 53 s each on one shared H100.", "checks of the proposed structures with the learned potential PET-MAD and D3(BJ), 3 runs (182 atoms): 83 to 393 s each on 8 vCPUs (AMD EPYC, Intel Xeon).", "r²SCAN+rVV10 relaxation in VASP, with the learned potential PET-MAD choosing the steps, 13 runs (154 to 182 atoms): 326 to 1,025 s each on 32 vCPUs (AMD EPYC, Intel Xeon).", "r²SCAN+rVV10 single point in VASP, after a rough start in RPBE, 13 runs (154 to 182 atoms): 264 to 894 s each on 32 vCPUs (AMD EPYC, Intel Xeon).", "r²SCAN+rVV10 relaxation of a molecule in VASP, with the learned potential PET-MAD choosing the steps, 4 runs (10 to 28 atoms): 121 to 6,200 s each on 8 vCPUs (AMD EPYC, Intel Xeon).", "r²SCAN+rVV10 single point of a molecule in VASP, after a rough start in RPBE, 3 runs (10 to 28 atoms): 113 to 241 s each on 8 vCPUs (AMD EPYC, Intel Xeon).", "r²SCAN+rVV10 search for saddles and their ends in VASP, with the learned potential PET-MAD choosing the steps, 2 runs (182 atoms): 62,883 to 86,420 s each on 32 vCPUs (AMD EPYC).", "search for the lowest product with the learned potential PET-MAD and D3(BJ) (182 atoms): 937 s on 16 vCPUs (AMD EPYC).", "relaxations with the learned potential PET-MAD and D3(BJ) (172 atoms): 318 s on 16 vCPUs (AMD EPYC).", "rev-vdW-DF2 single point of a molecule in VASP, after a rough start in RPBE, 2 runs (10 to 28 atoms): 44 to 3,814 s each on 8 vCPUs (Intel Xeon).", "RPBE single point of a molecule in VASP, after a rough start in RPBE, 2 runs (10 to 28 atoms): 24 to 1,841 s each on 8 vCPUs (Intel Xeon).", "HSE06-D3(BJ) single point of a molecule in VASP, after a rough start in RPBE, 2 runs (10 to 28 atoms): 53 to 84 s each on 8 vCPUs (AMD EPYC, Intel Xeon).", "rev-vdW-DF2 single point in VASP, after a rough start in RPBE, 4 runs (154 to 182 atoms): 302 to 419 s each on 16 vCPUs (AMD EPYC, Intel Xeon).", "RPBE single point in VASP, after a rough start in RPBE, 4 runs (154 to 182 atoms): 199 to 320 s each on 16 vCPUs (AMD EPYC, Intel Xeon).", "HSE06-D3(BJ) single point in VASP, after a rough start in RPBE, 4 runs (154 to 182 atoms): 880 to 1,309 s each on 32 vCPUs (AMD EPYC).", "r²SCAN+rVV10 force constants by finite differences in VASP, 4 runs (154 to 182 atoms): 3,242 to 10,134 s each on 32 vCPUs (AMD EPYC, Intel Xeon).", "r²SCAN+rVV10 force constants by finite differences in VASP, 2 runs (10 to 28 atoms): 2,309 to 6,648 s each on 8 vCPUs (AMD EPYC, Intel Xeon)."]}